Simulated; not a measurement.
{"formula": "Na5InCl6", "space_group": "C2/m", "property": "refractive index and optical absorption", "method": {"name": "r²SCAN+rVV10 by independent particles, moved to HSE06's gap, without excitons, local fields, phonons or spin–orbit coupling", "program": "dft", "known_error": "In our tests on 54 crystals with direct gaps over 1.2 eV, it missed the refractive index measured below the gap by 3% on average, while Abbe numbers were about a quarter too high, and absorption near the edge was often only half the measured."}, "notes": ["The onsets rest on HSE06's gap, which is too narrow in such halides, and leave out excitons, which lower a real edge and so take back part of that error. In our tests on five, that gap lay from 1.5 eV under the measured edge of absorption to 0.3 above it.", "Coordinates of k are in the reciprocal axes of the conventional cell.", "The remaining notes are on the crystal's structure and ground state.", "The gap of a halide in r²SCAN+rVV10 is typically 25 to 35% too narrow, by our tests."], "structure": {"cell": {"a": 7.039, "b": 12.16, "c": 6.996, "beta": 109.82}, "sites": [["Na", "2a", 0, 0, 0], ["Na", "4g", 0, 0.3384, 0], ["Na", "4h", 0, 0.168, 0.5], ["In", "2d", 0, 0.5, 0.5], ["Cl", "4i", 0.2329, 0, 0.7659], ["Cl", "8j", 0.2333, 0.1787, 0.2403]], "relaxed_in": "r²SCAN+rVV10", "starting_structure": "a calculated one from the Alexandria database"}, "values": {"refractive_index_at_long_wavelengths": 1.74, "electronic_permittivity": 3.04, "refractive_index_at_589_nm": 1.79, "birefringence_at_long_wavelengths": 0.003, "birefringence_at_589_nm": 0.003, "abbe_number": 22, "onset_of_direct_absorption_at_1_per_μm_eV": 4.25, "onset_above_band_gap_eV": 0.02, "onset_of_direct_absorption_at_10_per_μm_eV": 4.62, "direct_absorption_at_589_nm_per_μm": 0, "efficiency_of_an_ideal_solar_cell_0.5_μm_thick_by_direct_absorption_percent": 0.0}, "ground_state": {"method": "r²SCAN+rVV10", "program": "dft", "energy_above_hull_meV_per_atom": 42, "magnetic_order": "none"}, "notes_on_the_results": {"notes": ["Every transition is moved up by 0.53 eV, which makes the least direct gap 4.23 eV, as in HSE06. That is also its band gap, to within 0.02 eV.", "The transition across r²SCAN+rVV10's least direct gap, at the zone-boundary point k = (0, 0, 0.5), is allowed: its Kane energy 2|p|²/m is 1.34 eV, as a mean over polarisations.", "Some polarisation reaches 1 per μm at 4.23 eV, and at 4.62 eV all of them do, a spread of 0.39 eV. The first polarisation lies nearly perpendicular to the ab plane and the last along b, 90° apart.", "Up to 11 eV, the mean ε₂, smoothed by 0.1 eV, has peaks of 3.9 at 5.1 eV, 4.0 at 7.6 eV and 4.4 at 9.8 eV."]}, "run_times": {"this_property": ["HSE06 single point with band energies (12 atoms, 3×3×3 k-mesh, bands at 8 k-points): 10 s on 16 vCPUs (AMD EPYC).", "r²SCAN+rVV10 single point with independent-particle optics (12 atoms, 4×4×4 k-mesh, 103 bands, k·p interpolation between the k-points): 92 s on 4 vCPUs (Intel Xeon).", "r²SCAN+rVV10 single point with independent-particle optics (12 atoms, 4×4×4 k-mesh, 1 k-point for the optics, 27 empty bands): 48 s on 4 vCPUs (Intel Xeon).", "Together these used 12 vCPU-minutes."]}}